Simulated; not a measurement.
{"material": "amorphous In₇₈Ga₁₃Hf₉ oxide", "family": "amorphous oxide semiconductors", "design": {"base": "In", "second": "Ga", "second_percent": 13, "third": "Hf", "third_percent": 9, "fourth": null, "fourth_percent": 0}, "nominal_atomic_percent": {"Ga": 5.11, "Hf": 3.54, "In": 30.65, "O": 60.71}, "method": "One cell of this glass, which learned potentials quenched from the melt and DFT then relaxed. One cell's values scatter about the glass's. Springs kept the hot anions from pairing. So fast a quench leaves more disorder than a real glass has, and the composition may really crystallise or unmix. VASP then calculated the cells in r²SCAN+rVV10 at one k-point, without spin. A cell counts as relaxed if no force is over 0.15 eV/Å. A learned potential proposes how the ions follow a strain or a field, and directions in which it slides are pinned. That can leave one cell's modulus a fifth too high. The moduli are Voigt's averages, an upper bound. Neighbours are counted within 1.32 times the cation's usual distance to its three nearest anions, and their means are over the cations. The mean bond length averages each kind of bond's median. The formation energy is from the elements' crystals and molecules, whose runs had their own cutoff and k-meshes, with no correction. The electrons' responses are plain r²SCAN's. ε∞ is from our DFT code, by perturbation theory on a 3×3×3 mesh, with the cells as VASP had relaxed them. The ions' part of κ is VASP's, with Born charges from a finite field at one k-point. The spectrum is VASP's, of independent electrons on a 3×3×3 mesh, with the empty bands raised by HSE06's shift. Tauc's line is fitted where α is 30,000 to 200,000 per cm, and no gap is given where it ends well below the cells' lowest transitions. The index is at 633 nm, from our DFT code's ε∞, with that spectrum's dispersion.", "check_against_measurements": {"summary": "Against measurements on dense films and bulk glasses of oxides and oxynitrides, this method's mean error, and its root-mean-square error in a change, were: density 1% low and 5% (45 cases); Young's modulus 18% low and 21% (29 cases); index 1% high and 3% (34 cases); dielectric constant κ 3% low and 37% (76 cases); Tauc gap 13% low and 23% (31 cases, and 1 with no value). Over amorphous materials of all sorts, they were 1% high and 2% for 50 bond lengths, and 1% high and 13% for 53 coordination numbers. No formation energy or thermal conductivity was compared. Those cases had ε∞ from VASP's finite field at one k-point, so the index and κ with our DFT code's ε∞ haven't been compared with measurements.", "properties": {"density": {"bar": "met", "least_change_taken_as_resolved": "12%"}, "Young's modulus": {"bar": "missed, with an error in a change of 21% (23% among films), against a bar of 11% and 64% for predicting no change", "least_change_taken_as_resolved": "26%"}, "refractive index": {"bar": "missed, with an error in a change of 4.1% among films, against a bar of 3.5% and 19% for predicting no change", "least_change_taken_as_resolved": "7%"}, "dielectric constant κ": {"bar": "missed, with an error in a change of 37% (45% among films), against a bar of 15% and 90% for predicting no change", "least_change_taken_as_resolved": "57%"}, "mean bond length": {"bar": "missed, with an error in a change of 2.7% among films, against a bar of 2% and 22% for predicting no change", "least_change_taken_as_resolved": "4%"}, "mean coordination number": {"bar": "missed, with an error in a change of 13% (15% among films), against a bar of 10% and 69% for predicting no change", "least_change_taken_as_resolved": "17%"}}}, "atoms_in_the_cell": {"Ga": 6, "Hf": 3, "In": 30, "O": 60}, "density_g_per_cm3": 6.88, "youngs_modulus_gpa": 120.045, "mean_coordination": 5.615, "mean_bond_length_angstrom": 2.124, "formation_energy_ev_per_atom": -1.98, "static_dielectric_constant": 14.21, "refractive_index": 2.132, "bulk_modulus_gpa": 110.494, "shear_modulus_gpa": 45.509, "electronic_dielectric_constant": 4.32, "hse06_gap_between_levels_at_gamma_ev": 2.448, "failures": [], "structure_from_the_learned_potential": {"cubic_cell_side_angstrom": 10.908, "positions_angstrom": {"Ga": [[1.496, 4.875, 0.457], [0.884, 1.735, 5.481], [4.948, 2.332, 8.249], [7.194, 8.141, 8.878], [5.825, 3.419, 5.372], [0.273, 4.476, 8.981]], "Hf": [[6.919, 0.199, 3.945], [10.232, 2.663, 2.173], [1.922, 8.967, 5.547]], "In": [[1.787, 9.282, 10.801], [4.055, 0.481, 5.51], [3.93, 10.176, 8.626], [7.674, 5.901, 5.656], [7.734, 10.777, 7.608], [0.22, 4.977, 5.503], [9.575, 5.584, 2.634], [2.965, 3.376, 3.123], [1.434, 7.559, 2.757], [2.298, 6.606, 8.503], [6.874, 2.924, 2.012], [8.55, 0.39, 10.795], [3.553, 5.691, 5.357], [1.507, 1.576, 10.849], [7.956, 5.295, 10.658], [9.679, 8.233, 10.759], [7.772, 8.276, 2.336], [4.46, 9.013, 3.074], [1.585, 0.305, 2.962], [5.313, 8.207, 6.305], [8.118, 2.994, 8.39], [9.865, 10.236, 4.908], [5.964, 5.713, 3.081], [0.0, 10.705, 8.191], [4.577, 7.727, 0.071], [4.988, 0.769, 0.648], [10.112, 7.59, 7.651], [4.501, 4.042, 0.178], [5.458, 5.576, 8.352], [8.767, 2.66, 5.063]], "O": [[4.81, 9.934, 10.494], [4.582, 4.303, 4.144], [2.526, 1.791, 4.653], [9.297, 1.078, 8.72], [8.137, 9.671, 9.409], [8.714, 9.608, 1.103], [3.066, 10.221, 4.044], [6.816, 6.935, 7.328], [10.335, 1.294, 0.657], [5.579, 9.741, 4.885], [9.971, 3.884, 3.917], [6.633, 1.577, 8.143], [5.749, 7.657, 2.087], [4.668, 2.52, 1.851], [1.145, 5.076, 7.502], [1.434, 3.458, 10.076], [2.947, 7.58, 4.405], [1.439, 2.296, 2.076], [6.946, 1.569, 0.358], [8.728, 6.747, 1.067], [4.258, 2.275, 9.984], [5.731, 10.631, 2.39], [3.127, 8.204, 1.562], [5.605, 6.558, 4.992], [0.891, 10.878, 6.248], [8.265, 0.683, 5.671], [0.1, 8.89, 9.267], [2.454, 0.04, 1.075], [0.877, 6.02, 10.033], [7.067, 3.965, 4.004], [3.074, 8.312, 9.464], [6.631, 4.216, 9.419], [0.453, 8.304, 1.104], [1.167, 7.774, 6.906], [8.669, 3.842, 1.39], [8.203, 1.616, 3.096], [5.709, 1.623, 4.921], [2.021, 4.56, 4.656], [0.64, 9.365, 3.933], [3.962, 6.622, 7.163], [9.581, 6.075, 6.347], [6.251, 7.051, 10.01], [3.513, 9.466, 6.646], [1.762, 0.106, 9.353], [8.803, 7.051, 9.211], [8.185, 9.539, 3.93], [0.148, 4.483, 1.586], [10.739, 1.15, 3.93], [3.906, 5.659, 9.832], [3.909, 1.029, 7.492], [6.042, 9.412, 7.86], [2.997, 4.844, 1.495], [4.918, 3.809, 7.037], [7.94, 6.529, 3.626], [6.162, 4.851, 1.2], [0.084, 6.52, 3.834], [9.473, 9.478, 6.881], [10.623, 2.845, 6.298], [7.61, 3.81, 6.443], [9.439, 4.204, 9.365]]}}, "structure_relaxed_by_dft": {"cubic_cell_side_angstrom": 10.895, "positions_angstrom": {"Ga": [[1.497, 4.885, 0.456], [0.882, 1.741, 5.488], [4.934, 2.34, 8.243], [7.191, 8.127, 8.862], [5.818, 3.418, 5.363], [0.269, 4.468, 8.963]], "Hf": [[6.915, 0.195, 3.94], [10.228, 2.662, 2.174], [1.912, 8.966, 5.546]], "In": [[1.794, 9.266, 10.795], [4.049, 0.489, 5.502], [3.929, 10.167, 8.616], [7.669, 5.893, 5.648], [7.721, 10.763, 7.597], [0.222, 4.974, 5.501], [9.556, 5.579, 2.638], [2.962, 3.373, 3.119], [1.429, 7.536, 2.759], [2.296, 6.604, 8.494], [6.868, 2.921, 2.01], [8.545, 0.391, 10.789], [3.546, 5.686, 5.356], [1.52, 1.575, 10.83], [7.938, 5.288, 10.644], [9.682, 8.208, 10.754], [7.756, 8.271, 2.328], [4.447, 8.997, 3.07], [1.577, 0.298, 2.957], [5.307, 8.204, 6.295], [8.107, 2.984, 8.379], [9.854, 10.218, 4.897], [5.959, 5.711, 3.072], [0.005, 10.691, 8.184], [4.574, 7.715, 0.075], [4.98, 0.763, 0.65], [10.098, 7.581, 7.648], [4.497, 4.039, 0.18], [5.447, 5.575, 8.338], [8.752, 2.654, 5.06]], "O": [[4.813, 9.916, 10.484], [4.58, 4.301, 4.133], [2.525, 1.798, 4.651], [9.287, 1.082, 8.707], [8.135, 9.66, 9.399], [8.725, 9.601, 1.109], [3.062, 10.211, 4.041], [6.819, 6.929, 7.311], [10.333, 1.294, 0.654], [5.583, 9.737, 4.883], [9.96, 3.875, 3.918], [6.62, 1.575, 8.114], [5.739, 7.647, 2.075], [4.661, 2.513, 1.854], [1.168, 5.063, 7.486], [1.435, 3.458, 10.065], [2.937, 7.569, 4.398], [1.439, 2.292, 2.078], [6.934, 1.572, 0.348], [8.708, 6.739, 1.069], [4.231, 2.265, 9.98], [5.733, 10.603, 2.378], [3.119, 8.181, 1.558], [5.592, 6.559, 4.981], [0.9, 10.854, 6.236], [8.249, 0.675, 5.66], [0.109, 8.881, 9.26], [2.461, 0.038, 1.074], [0.855, 6.029, 10.015], [7.071, 3.971, 3.99], [3.078, 8.303, 9.451], [6.609, 4.196, 9.402], [0.455, 8.283, 1.109], [1.161, 7.76, 6.898], [8.666, 3.835, 1.382], [8.198, 1.607, 3.084], [5.709, 1.622, 4.902], [2.017, 4.553, 4.644], [0.64, 9.356, 3.916], [3.962, 6.629, 7.157], [9.57, 6.061, 6.356], [6.236, 7.028, 9.988], [3.507, 9.453, 6.634], [1.772, 0.107, 9.334], [8.797, 7.03, 9.209], [8.176, 9.514, 3.93], [0.159, 4.49, 1.6], [10.718, 1.16, 3.933], [3.888, 5.646, 9.817], [3.897, 1.033, 7.48], [6.027, 9.408, 7.859], [3.006, 4.85, 1.502], [4.897, 3.821, 7.023], [7.928, 6.534, 3.629], [6.163, 4.852, 1.188], [0.076, 6.51, 3.85], [9.459, 9.463, 6.869], [10.6, 2.848, 6.316], [7.589, 3.806, 6.438], [9.418, 4.198, 9.356]]}}, "run_times": ["r²SCAN response to a field in our DFT code, 4 runs (99 to 102 atoms): 31 to 38 s each on one H100."]}